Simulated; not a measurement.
{"formula": "ScCl3", "space_group": "R-3", "property": "lattice thermal conductivity", "of": {"temperature_K": 300}, "method": {"name": "the phonons' Boltzmann equation with three-phonon, four-phonon and isotope scattering, and wave-like tunnelling between branches, on forces from r²SCAN+rVV10", "program": "The DFT code, phono3py 4.13 and FourPhonon 1.3, with our own scripts for the force constants", "known_error": "In our test of r²SCAN+rVV10 near 300 K on 14 crystals of layers or chains, and none of molecules, it was typically a factor of 1.4 from the measured value, and mostly too high."}, "notes": ["The conductivity is a mean over directions, for the perfect lattice as it is at 0 K, whether or not that survives to this temperature.", "The force constants were fitted to the forces in 170 randomly displaced supercells, with Born charges found by perturbation theory with r²SCAN.", "Across weak bonds the value is the least sure: in three layered crystals, other random supercells moved it by 11 to 24%, and the ratio of the best direction to the worst by up to 37%.", "The strongest bonds set the cubic forces' share, which says little of a loosely held atom.", "The carriers' medians are weighted by the heat that each mode carries, and that of the free path needn't be the product of the other two. These medians follow whichever modes still carry the heat, so more scattering can raise them.", "The carriers' speed along a direction is only its part that way, and the figures that name no direction are of the mean.", "Branches are counted from the lowest at each wavevector.", "The phonons' mesh has 1,089 wavevectors, and a listed mode's share of the heat is that of all its equivalent wavevectors together. The modes nearest Γ also stand for the longer waves that the mesh misses, so their shares, and those of the lowest frequencies, depend on the mesh. The four-phonon rates are sampled at random, so the lifetime and share of a mode that is scattered mostly that way can be far off.", "Tunnelling between branches is in the conductivity, and is left out of the shares of the heat and of the medians.", "Wavevectors q are in the reciprocal axes of the conventional cell.", "The remaining notes are on the crystal's structure and ground state.", "The gap of a halide in r²SCAN+rVV10 is typically 25 to 35% too narrow, by our tests."], "caution": "Some of these results are doubtful; see the notes after them.", "values": {"conductivity_W_per_m_K": 2.7, "conductivity_by_axis_W_per_m_K": {"a": 3.6, "b": 3.6, "c": 0.82}, "isotopically_pure_conductivity_W_per_m_K": 2.7, "conductivity_in_100_nm_grains_W_per_m_K": 2.1, "conductivity_by_axis_within_one_100_nm_grain_W_per_m_K": {"a": 2.8, "b": 2.8, "c": 0.65}, "frequency_below_which_heat_is_carried_in_100_nm_grains_cm-1": {"50%": 54, "90%": 141}, "percent_of_heat_by_the_lowest_three_branches_in_100_nm_grains": 71, "lattice_thermal_diffusivity_mm2_per_s": 1.8, "isochoric_heat_capacity_MJ_per_m3_K": 1.49, "heat_carriers": {"median_free_path_nm": 17, "median_speed_km_per_s": 2.2, "median_lifetime_ps": 6.7, "percent_of_heat_capacity_that_carries_half_the_heat": 2.3}, "heat_carriers_along_the_best_direction": {"median_speed_km_per_s": 1.9, "median_lifetime_ps": 6.5, "percent_of_heat_capacity_that_carries_half_the_heat": 1.4}, "heat_carriers_along_the_worst_direction": {"median_speed_km_per_s": 1.5, "median_lifetime_ps": 9.3, "percent_of_heat_capacity_that_carries_half_the_heat": 0.41}, "frequency_below_which_heat_is_carried_cm-1": {"50%": 47, "90%": 124}, "percent_of_heat_by_frequency_cm-1": {"0 to 25": 21, "25 to 50": 34, "50 to 75": 21, "75 to 100": 8, "100 to 125": 7, "125 to 150": 2, "150 to 175": 2, "175 to 200": 0, "200 to 225": 0, "over 225": 5}, "percent_of_heat_by_branch": {"1": 16, "2": 26, "3": 36, "4": 2, "5": 3, "6": 1, "7 to 24": 17}, "modes_that_carry_the_most_heat": [{"branch": 3, "at": "q = (1/11, 0, 0)", "equivalent_wavevectors": 6, "frequency_cm-1": 24, "speed_km_per_s": 4.3, "lifetime_ps": 57, "percent_of_heat": 7.7}, {"branch": 2, "at": "q = (1/11, 0, 0)", "equivalent_wavevectors": 6, "frequency_cm-1": 13, "speed_km_per_s": 2.3, "lifetime_ps": 70, "percent_of_heat": 2.7}, {"branch": 3, "at": "q = (0, 1/11, 1/3)", "equivalent_wavevectors": 6, "frequency_cm-1": 26, "speed_km_per_s": 3.7, "lifetime_ps": 21, "percent_of_heat": 2.1}, {"branch": 3, "at": "q = (1/11, 0, 1/3)", "equivalent_wavevectors": 6, "frequency_cm-1": 27, "speed_km_per_s": 3.7, "lifetime_ps": 20, "percent_of_heat": 2.1}, {"branch": 3, "at": "q = (1/11, 1/11, 0)", "equivalent_wavevectors": 6, "frequency_cm-1": 40, "speed_km_per_s": 3.9, "lifetime_ps": 18, "percent_of_heat": 1.7}, {"branch": 3, "at": "q = (2/11, 0, 0)", "equivalent_wavevectors": 6, "frequency_cm-1": 47, "speed_km_per_s": 4.0, "lifetime_ps": 15, "percent_of_heat": 1.4}, {"branch": 3, "at": "q = (1/11, 1/11, 1/3)", "equivalent_wavevectors": 6, "frequency_cm-1": 41, "speed_km_per_s": 3.8, "lifetime_ps": 15, "percent_of_heat": 1.3}, {"branch": 2, "at": "q = (1/11, 1/11, 0)", "equivalent_wavevectors": 6, "frequency_cm-1": 23, "speed_km_per_s": 2.4, "lifetime_ps": 36, "percent_of_heat": 1.2}], "heat_capacity_weighted_anharmonic_linewidth_percent_of_frequency": 2.3, "cubic_forces_at_classical_thermal_displacements_percent_of_harmonic": 19, "four_phonon_percent_of_heat_carrying_phonons_scattering": 15, "tunnelling_percent_of_conductivity": 6}, "structure": {"cell": {"a": 6.346, "c": 17.579}, "sites": [["Sc", "6c", 0, 0, 0.1665], ["Cl", "18f", -0.0005, 0.3555, 0.5803]], "relaxed_in": "r²SCAN+rVV10", "starting_structure": "a measured one from the Crystallography Open Database"}, "ground_state": {"method": "r²SCAN+rVV10", "program": "dft", "energy_above_hull_meV_per_atom": 0, "magnetic_order": "none"}, "notes_on_the_results": {"notes": ["The conductivity would be 19% higher without four-phonon scattering, and 4% lower in the relaxation-time approximation.", "Our own correction for the longest sound waves, which phono3py's mesh samples poorly, gives 8% of the conductivity.", "The grains' walls are taken to scatter every phonon. The conductivity in grains includes 0.16 W/(m K) of tunnelling, which was calculated again with the walls' scattering added to the modes' widths. The values by axis within one grain include tunnelling.", "Tunnelling isn't calculated again for the mean values without four-phonon scattering and with one isotope of each element, but is held at 0.16 W/(m K).", "By the fitted force constants, the lowest optical mode at Γ is 86 cm⁻¹, with 100% of its kinetic energy on Cl; and the lowest mode of the waves that double the cell, at q = (0, 0, 3/2), is 29 cm⁻¹, moving the atoms mostly perpendicular to c, with 69% of its kinetic energy on Cl and 31% on Sc. Under 40 cm⁻¹ the fit can be off by tens of cm⁻¹, and can hide a weak instability. A mode can be low because its atoms are heavy, so these shares needn't show which atom is held most loosely.", "A separate calculation of its harmonic spectrum, by frozen waves, found no imaginary mode at its own wavevectors."]}, "run_times": {"this_property": ["Drawing of randomly displaced supercells: 2 s on 4 vCPUs (Intel Xeon).", "r²SCAN+rVV10 single point, 138 runs: from 6 s (24 atoms, 4 k-points) to 20 s (40 atoms, 4 k-points) on 4 vCPUs (AMD EPYC), summing to 32 min.", "r²SCAN+rVV10 single point, 36 runs: from 6 s (32 atoms, 2×2×2 k-mesh) to 13 s (40 atoms, 2×2×2 k-mesh) on 16 vCPUs (AMD EPYC), summing to 5.5 min.", "r²SCAN DFPT permittivity and Born charges with their ground state (8 atoms, 4×4×4 k-mesh, further k-points of its own for the field's response): 10 s on 16 vCPUs (AMD EPYC).", "phono3py and FourPhonon, phonon Boltzmann transport with three-phonon scattering and randomly sampled four-phonon processes, after a fit of force constants to given forces (8 atoms, 1,089 three-phonon q-points): 2.3 min on 16 vCPUs (Intel Xeon).", "Together these used 4.2 vCPU-hours."]}}